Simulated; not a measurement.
{"film": "ScSi", "face": "ScSi(010)", "precursor": "Sc(acac)3", "co_reactants": ["SiH2I2"], "abbreviations": {"Hacac": "acetylacetone (enol), C5H8O2", "acac": "acetylacetonate, C5H7O2"}, "about": "A calculated cycle of thermal atomic layer deposition (ALD), in growth on one face of the film itself, so it says nothing of nucleation on another material. Its values are calculated, and use a measurement only where they say so. The precursor and the process may never have been tried, and volatility wasn't calculated. * marks an adsorbed species, (g) a gas and (s) a solid. Formulas show which atoms are joined, and no multiple bonds.", "caveat": "In rev-vdW-DF2's tests of this slab with Cl, CO and an adatom, a finer k-mesh than the energies' moved an energy of adsorption by up to 0.01 eV (0.6%), a wider cell (where the site was the same) by 0.007 eV (0.3%), and more held layers by 0.02 eV (1.1%), where the percentages are of those energies' mean size. Its low work function can bring the program's warning of density in the vacuum, but 7.5 Å more vacuum moved the energies of HN(CH₃)₂, CH₃ and Br by at most 0.001 eV (0.1% of their binding).", "series": ["Thermal ALD on ScSi(010) with SiH2I2, in which the metal's precursor changes", "Thermal ALD on ScSi(010) from Sc(acac)3, in which the co-reactant changes", "Thermal ALD from Sc(acac)3 and SiH2I2, in which the film or its face changes"], "conditions": "Sc(acac)3 at 10 Pa for 2 s, then SiH2I2 at 100 Pa for 10 s, each followed by 5 s in vacuum.", "method": {"slab": "The slab was cut from the crystal at rev-vdW-DF2's lattice (a = 3.975, b = 9.870, c = 3.658 Å), and is 7.6 Å thick, with its lowest 50% of atoms held and Sc and Si outermost. In rev-vdW-DF2 it had the lowest surface energy of 26 endings of 9 low-index faces that aren't polar, each in its smallest cell, at chemical potentials midway between those of the film's equilibria with its two neighbouring solids.", "dft": "Plane-wave PAW DFT in our DFT code. Each adsorbed fragment and each step was calculated alone on a slab about 11 to 14 Å wide. Learned potentials proposed poses and paths, and rev-vdW-DF2 gave the structures and the adsorbates' harmonic vibrations. r²SCAN+rVV10, optB88-vdW and RPBE are single points on those. optB88-vdW is close kin to rev-vdW-DF2, so their agreement shows little. RPBE has no dispersion, and can leave a molecule unbound on those structures, which acts as a false barrier to its landing, so its kinetics means little for bulky precursors.", "network": "The steps were listed by rule: the loss of each ligand, the scissions of small fragments, chosen transfers of H and of ligands, and the ways to volatile products. A step outside that list may be faster. A metal complex or silane that any of our cycles doses is taken only in the pose in which it lands, even where a step makes it on the face. Some have a form that is lower by 0.2 to about 2 eV, so such a step can be far too slow. A larger ligand breaks down only by the one or two routes that a rough search with the learned potential PET-MAD found easiest, and takes H in one order. That choice matters: for one Ru precursor, adding other cycles' carbon fragments cut the growth 7 to 600 times, and the precursor's own deposition thousands of times.", "rates": "Harmonic transition-state theory, on the adsorbates' own modes less a saddle's lowest, with those under 50 cm⁻¹ raised to that, and ideal gases with their full entropy. There's no tunnelling, and equivalent paths count once. Diffusion and a molecule's landing in its adsorbed state are assumed to have no barrier. An atom joins or leaves a solid, with no barrier, as a bare adatom. On a flat face a lone one usually lies well above the solid, so the last ligand may leave more easily at a real step or island. A metal atom can also do so with one of the face's O, as at a kink, and in a further run with one halogen. Either can give etching, which may or may not be real. Where DFT's layers of a compound film's own elements, or of Al or Zn, gather into islands, atoms also pass straight between those and the solids, which can speed etching as well as growth, though a step's values are a lone adatom's. Other atoms first have to leave theirs.", "simulation": "Our own mean-field rate equations, with 15 sites a nm² and nothing fitted to measurements, ran from the clean face for up to 100 cycles. Residues can go on building up for thousands, so even a growth that isn't marked as still changing may later fall, or stop. By-products never return, one with a metal, Si or B but no C or H leaves no faster than its vapour pressure in that functional allows (where it isn't also a reactant, and the calculated solids and 100 Pa of O2 can make it up; RPBE's is often many powers of ten above the others', and can give false etching), and the face keeps its structure. In a cycle, residues stay on top and block the face, and a solid that their chemical potentials favour is only noted. The precursor was also run by itself, on the steps that all its cycles on this face share, and once more with its metal's carbides, nitrides, oxides and phosphides free to grow and one atomic layer of the film within reach. Any carbon of its own can also become graphite, with no barrier, in a third such run, and in no other. In those three its own O, and its N except on a nitride, are crowded as its other fragments are. No other solid has a surface of its own, so the model can miss the growth of an oxide that ends a real window. The cycles ended sooner only where they repeated exactly, or were very slow to integrate. Any others are marked as still changing if their deposit varied by over 5% plus 0.005 atoms a nm² in the last 30, unless they swing. A swing's mean can depend on the time steps. The metal and each calculated compound of the film's two elements can grow, with no barrier to nucleation or to mixing, though a bare metal atom reaches a compound only through its pure solid, and one atomic layer of the earlier film can react in each cycle, or in the whole of a reactant's run by itself. Many windows rest on that depth. Si or B that nothing takes up stays adsorbed, so its dose limits itself by assumption. Bare foreign adatoms that are under 1e-20 a site name no solid, unless the face also holds islands of them, or bare carbon chains.", "crowding": "A fragment's binding weakens as in DFT's layers of it, or of one with the same two or more atoms other than H, and steeply beyond the densest, which a small cell can make too sharp for a large ligand. Any other, and NH3, is raised by the layer's spreading pressure times its van der Waals footprint, and if it's volatile by at most its binding. Any attraction in DFT's layers is left out, unless single atoms gather into islands. A gas with a calculated vapour pressure counts as volatile above 1e-4 Pa, a sharp switch that can itself start or stop the growth. Only this cycle's own layers lend their curves, so another cycle on this face may crowd the same fragment differently. A molecule that may lie on top of the layer takes almost no room, so one that evaporates slowly can pile up past a layer. A metal complex's saddle is raised as its reactants are, and any other by the mean of its two sides. There are no hydrogen bonds between unlike species, so NH3 and H2O are hindered too much. In 5678 of our rev-vdW-DF2 calculations of a fragment or a saddle in a layer of another, made after this rule was chosen, the mean rise was 0.52 eV, and 0.80 eV by this rule, whose mean error was 0.50 eV (77% of the rises' mean size). 40% of those layers were of O, CO, Cl or F, and 75% on pure metals. A full layer can jam, since a step's products need their whole size in it, which can give a false lack of growth. Growth can be very sensitive to those sizes: making one residue 7% smaller cut one cycle's a hundredfold, and giving fragments that differ only in H their own sizes, in place of one, moved some onsets by over 200 K, in several functionals alike. The model also assumes that H crowds only H, that bare metal atoms crowd only each other, that a co-reactant's own O, N, halogen, Si, B, Al or Zn species crowd only each other (but for O beside a halide or oxide precursor), and that all the rest crowd each other. In DFT's layers those groups do crowd each other. The assumption stands in for a real layer's defects and for reactions on top of it, so the groups' amounts can add up to more than a real face holds. One further run has a single group. Where a layer was calculated in two cells, and its lone fragment binds more strongly in the wider one than in the narrower, that gain is left out, as is any smaller repulsion."}, "checks_against_measurements": ["This model missed our pass mark against published processes (70% of each outcome right, and temperatures within 50 K, better than guessing their median and 75% in order). So did an earlier version, whose cases guided its changes. It ran at its own doses, on flat faces, and is fitted to no case, but wasn't built blind to any. Growth counted, self-limited or not, at any temperature that the paper tried, unless one foreign solid stayed favoured. The figures are rev-vdW-DF2's. Its new cases are too few for a pass. Of 6 processes that grew the metal, it grew it in 3, but all of those are just old cases with one more dose. In 6 that grew an oxide or a nitride, it grew no metal, but nothing else either. For 7 precursors, its temperatures of decomposition were a mean 219 K from the published ones (42% of the absolute temperature; +162 K with its sign), or 120 K (23%; +40 K) if their carbon can become graphite, against 85 K for guessing their median. Many of the published ones are only upper bounds, and one is disputed. On the old cases, which are no test of the changes, it grew the metal in 19 of the 24 that did (RPBE in 4, and rev-vdW-DF2 in 2 if every adsorbate crowds every other), and wrongly in 3 of the 11 that didn't. It was off by 78 K (16%; +58 K) in 18 lowest reported temperatures of growth, against 47 K for guessing, and by 267 K (50%; +255 K) in 8 of decomposition, or 126 K (24%; +37 K) with graphite, against 86 K. Temperatures outside 50 to 650 °C count as those ends, and without graphite 9 of the 15 precursors didn't decompose below 650 °C. Most of the processes that grew the metal burn the ligands of Ru, Rh or Ir, and none confirms the model's growth from a chloride, or of a silicide or an aluminide.", "The model also missed our pass mark on published processes for Co, Cu, Ni, Pt, W and four nitrides, with no silicide or aluminide among them. They were listed beforehand, but the model was then changed after runs on closely related cycles, and a few weren't calculated. In rev-vdW-DF2 it grew the metal in 13 of 15 that did (7 if every adsorbate crowds every other, and 4 in RPBE), though two of those were only a Cu precursor's own decomposition. The count stayed at 13 until more of nitrogen's steps were added, which made it 14, but that came after these results had been seen, so the gain is no test. It grew the metal in just 2 of 12 more that had been set aside as poorer tests. It grew a conducting nitride in 2 of 10 that did, and only from 450 °C. Of 28 that gave an oxide, another nitride or nothing, it wrongly grew the conductor in 11 (4 with that crowding), and nothing in 14. With O₂ or O₃ as the only co-reactant, all 12 processes of Co, Cu, Ni and W really gave oxides, but it gave the metal in 7. It was off by a mean 122 K (23% of the absolute temperature; +89 K with its sign) in 11 lowest reported temperatures of growth, most of all on the nitrides, against 79 K for guessing their median. In 11 temperatures of decomposition, many only bounds and none on Cu or Ni, it was off by 264 K (51%; +264 K), or 135 K (26%; +84 K) with graphite, against 66 K. Those figures count as 650 °C the 2 that didn't grow below that, and the 7 that didn't decompose (1 with graphite).", "Against the tabulated enthalpies of 26 whole reactions of 12 precursors (halides, carbonyls and RuO₄), for each molecule of precursor, the mean absolute error was 1.57 eV (47% of the mean size) in rev-vdW-DF2, 1.59 (47%) in r²SCAN+rVV10, 1.94 (57%) in optB88-vdW and 1.76 (52%) in RPBE. Every one was too far uphill in every method, so the methods' spread doesn't show this error. VASP repeated three of them in all but RPBE, and was a further 0.05 to 0.36 eV uphill (2% to 13% of the error). In rev-vdW-DF2, 93 differences between them of over 0.3 eV (5.1 on average) were 15% off, and 95% had the right sign. So rev-vdW-DF2 missed our pass mark (0.5 eV and 15%). For 3 that burn two precursors' ligands, the mean absolute error was 5.53 eV (8.9% of the mean size) in rev-vdW-DF2, 4.46 (7.1%) in r²SCAN+rVV10, 5.67 (9.1%) in optB88-vdW and 4.88 (7.8%) in RPBE. So rev-vdW-DF2 missed our pass mark (the same).", "Against 15 barriers of small molecules on Ru, Rh, Ir and NiAl, derived from measurements (three are those of functionals that match molecular beams, one of them RPBE), the mean absolute error was 0.41 eV (46% of the mean size) in rev-vdW-DF2, 0.50 (55%) in r²SCAN+rVV10, 0.35 (39%) in optB88-vdW and 0.16 (18%) in RPBE. On average rev-vdW-DF2 put the 7 from the gas 0.56 eV (77%) too low, the 5 splittings on the surface 0.29 eV (31%) too low and the 3 recombinations 0.28 eV (22%) too high. In rev-vdW-DF2, 29 differences between them of over 0.2 eV (0.87 on average) were 58% off, and 86% had the right sign. So rev-vdW-DF2 missed our pass mark (0.2 eV and 25%, with differences under 50% off and 85% right in sign). RPBE met it. Trends between faces are barely tested. No measured case had a halogen, a precursor or a large ligand, or was on Mo or a silicide.", "Against 9 binding energies of H, O and small molecules on Ru, Rh and Ir, derived from measurements, the mean absolute error was 0.33 eV (29% of the mean size) in rev-vdW-DF2, 0.49 (43%) in r²SCAN+rVV10, 0.33 (29%) in optB88-vdW and 0.29 (25%) in RPBE. In rev-vdW-DF2, all of them were too strong. RPBE's error is mostly that of NH₃ and two alkanes, which it binds too weakly or not at all. In rev-vdW-DF2, 7 differences between them of over 0.2 eV (0.61 on average) were 25% off, and 100% had the right sign. So rev-vdW-DF2 missed our pass mark (0.2 eV and 25%, with differences under 50% off and 85% right in sign). Trends between faces are barely tested. No measured case had a halogen, a precursor or a large ligand, or was on Mo or a compound."], "this_network": {"fragments": 105, "steps": {"with a saddle": 128, "with no saddle on their lowest proposed path": 3, "with an estimated top": 8, "dropped, since a fragment of theirs falls apart by itself": 9}, "layers": 16}, "how_steps_are_given": "Each functional's list is the reaction energy and the barrier (electronic, in eV), and log10 of the rate constant per second at 200, 300 and 400 °C. All are for the bare face, and count from reactants that lie apart, so crowding changes them. A rate is the constant times each reactant's coverage, and a landing's is for one site at its dose's pressure. The bonds and the prefactor are rev-vdW-DF2's, and the prefactor goes with the electronic barrier at 300 °C. The lists of fastest steps rank only scissions, chosen transfers and desorption, and not additions or most other reverse steps, which may be faster.", "cycle": {"simulation": "rev-vdW-DF2's at 525 °C", "outcome": "self-limited growth, with solid SiC favoured", "its last cycle's balance for each Sc atom, to two figures, without traces but with side reactions, which an endless supply of gas can make huge": "Sc(acac)3(g) + 5500 SiH2I2(g) → ScSi(s) + 0.65 SiHI3(g) + 5500 SiI2(g) + 4.5 C2H2(g) + 6 CO(g) + 5500 H2(g) + 0.079 I2(g) + 1.2 I(g)", "doubt": "On a real face they may stay, or react in another way.", "route": "One closed route along that cycle's net flows, for one unit of ScSi. Others run beside it, so its net reaction needn't be the balance.", "net": {"reaction": "Sc(acac)3(g) + SiH2I2(g) → ScSi(s) + 9/2 C2H2(g) + 6 CO(g) + 7 H2(g) + 2 I(g)", "electronic energy, and free energy at 200, 300 and 400 °C with each gas at 1 bar, in eV": {"rev-vdW-DF2": [28.35, 14.42, 11.96, 9.5], "r²SCAN+rVV10": [30.28, 16.35, 13.89, 11.42], "optB88-vdW": [27.99, 14.07, 11.61, 9.14], "RPBE": [25.36, 11.43, 8.97, 6.51]}, "agreement": "The functionals agree on the sign at 300 °C, where they differ by up to 4.92 eV, or 42% of its mean size.", "by_other_methods": {"about": "Enthalpy at 298 K, partly from measurement. The gases and the solid's free atoms are in each method, in Gaussians, with rev-vdW-DF2's vibrations. The atoms condense by their elements' measured enthalpies of sublimation (CRC Handbook, 2000), and a compound forms from its elements in rev-vdW-DF2. It has no spin–orbit coupling, whose lowering of a heavy atom would put deposition further downhill. No rate or simulation uses it. Against the tabulated enthalpies of 12 reductions of gaseous halides and oxides by H₂, the mean absolute error was 0.46 eV (20% of the mean size) in ωB97M-V, 0.55 (23%) in ωB97M(2) and 0.35 (15%) in CCSD(T). So ωB97M-V missed our pass mark (0.5 eV and 15%). On the 26 reactions by which the slabs' methods were checked, the mean absolute error was 0.72 eV (21% of the mean size) in ωB97M-V, 0.85 (25%) in ωB97M(2) and 0.32 (9.4%) in CCSD(T). On the 3 that burn ligands, the mean absolute error was 1.68 eV (2.7% of the mean size) in ωB97M-V, 1.68 (2.7%) in ωB97M(2) and 0.32 (2.1%) in CCSD(T) (on the 1 that gave a value). No scored case had Rh or Ir.", "enthalpy_at_25_°C_eV": {"ωB97M-V": 24.32, "ωB97M(2)": 24.2}}}, "doses": [{"dose": "Sc(acac)3", "sum": "Sc(acac)3(g) → Sc(CH3C(O)CHC(CH2)O)(acac)* + CCCC* + CO(g) + 4 H2(g) + O*", "steps": [{"step": "Sc(acac)3(g) → Sc(acac)3*", "rev-vdW-DF2": [-5.42, 0.0, 3.6, 3.6, 3.6], "r²SCAN+rVV10": [-5.61, 0.0, 3.6, 3.6, 3.6], "optB88-vdW": [-5.84, 0.0, 3.6, 3.6, 3.6], "RPBE": [-2.2, 0.0, 3.6, 3.6, 3.6]}, {"step": "Sc(acac)3* → Sc(CH3C(O)CHC(CH2)O)(acac)2* + H*", "rev-vdW-DF2": [-0.34, 0.74, 6.8, 7.9, 8.8], "r²SCAN+rVV10": [-0.44, 0.74, 6.8, 7.9, 8.8], "optB88-vdW": [-0.41, 0.76, 6.6, 7.7, 8.6], "RPBE": [-0.27, 0.88, 5.3, 6.7, 7.7], "bonds_at_the_saddle": "C–H 1.70 Å", "log10_prefactor": 14.5}, {"step": "Sc(CH3C(O)CHC(CH2)O)(acac)2* → Sc(acac)2* + CH3C(O)CHC(CH2)O*", "rev-vdW-DF2": [-0.99, 0.8, 4.4, 5.9, 6.9], "r²SCAN+rVV10": [-0.99, 0.96, 2.7, 4.5, 5.7], "optB88-vdW": [-0.93, 0.83, 4.1, 5.6, 6.7], "RPBE": [-1.01, 0.62, 6.3, 7.4, 8.2], "bonds_at_the_saddle": "Sc–O 4.12 Å", "log10_prefactor": 12.9}, {"step": "Sc(acac)2* → Sc(CH3C(O)CHC(CH2)O)(acac)* + H*", "rev-vdW-DF2": [-0.4, 0.81, 5.7, 7.0, 7.9], "r²SCAN+rVV10": [-0.47, 0.87, 5.1, 6.5, 7.5], "optB88-vdW": [-0.43, 0.82, 5.7, 7.0, 7.9], "RPBE": [-0.39, 0.89, 4.8, 6.3, 7.3], "bonds_at_the_saddle": "C–H 1.70 Å", "log10_prefactor": 14.1}, {"step": "CH3C(O)CHC(CH2)O* → CH2C(O)CHC(CH2)O* + H*", "rev-vdW-DF2": [-0.09, 0.77, 5.9, 7.0, 7.8], "r²SCAN+rVV10": [-0.08, 0.84, 5.1, 6.4, 7.3], "optB88-vdW": [-0.13, 0.8, 5.6, 6.8, 7.6], "RPBE": [0.09, 1.03, 3.2, 4.8, 5.9], "bonds_at_the_saddle": "C–H 1.70 Å", "log10_prefactor": 13.8}, {"step": "CH2C(O)CHC(CH2)O* → CH2CCHC(CH2)O* + O*", "rev-vdW-DF2": [0.09, 1.64, -3.8, -0.9, 1.2], "r²SCAN+rVV10": [0.17, 1.86, -6.0, -2.8, -0.4], "optB88-vdW": [-0.01, 1.6, -3.2, -0.5, 1.5], "RPBE": [0.09, 1.86, -6.0, -2.7, -0.4], "bonds_at_the_saddle": "C–O 1.81 Å", "log10_prefactor": 13.6}, {"step": "CH2CCHC(CH2)O* → CH2C(O)CHCCH* + H*", "rev-vdW-DF2": [-0.01, 1.08, 2.5, 4.2, 5.5], "r²SCAN+rVV10": [0.04, 1.2, 1.1, 3.1, 4.5], "optB88-vdW": [0.06, 1.2, 1.1, 3.1, 4.5], "RPBE": [0.23, 1.35, -0.5, 1.8, 3.4], "bonds_at_the_saddle": "C–H 1.57 Å", "log10_prefactor": 13.7}, {"step": "CH2C(O)CHCCH* → CH2C(O)CHCC* + H*", "rev-vdW-DF2": [0.26, 1.1, 3.4, 5.2, 6.5], "r²SCAN+rVV10": [0.2, 1.13, 3.1, 5.0, 6.3], "optB88-vdW": [0.14, 1.01, 4.3, 5.9, 7.1], "RPBE": [0.19, 1.09, 3.5, 5.3, 6.5], "bonds_at_the_saddle": "C–H 1.78 Å", "log10_prefactor": 14.9}, {"step": "CH2C(O)CHCC* → CH2CCHCC* + O*", "rev-vdW-DF2": [0.0, 1.35, -0.5, 1.9, 3.6], "r²SCAN+rVV10": [0.09, 1.44, -1.4, 1.2, 3.0], "optB88-vdW": [-0.08, 1.39, -0.9, 1.6, 3.3], "RPBE": [-0.1, 1.56, -2.7, 0.1, 2.1], "bonds_at_the_saddle": "C–O 1.80 Å", "log10_prefactor": 13.8}, {"step": "CH2CCHCC* → CHCCHCC* + H*", "rev-vdW-DF2": [0.14, 1.05, 3.7, 5.4, 6.6], "r²SCAN+rVV10": [0.13, 1.13, 2.8, 4.6, 5.9], "optB88-vdW": [0.11, 1.0, 4.1, 5.7, 6.9], "RPBE": [0.18, 1.02, 4.0, 5.6, 6.8], "bonds_at_the_saddle": "C–H 1.74 Å", "log10_prefactor": 14.6}, {"step": "CHCCHCC* → CCCHCC* + H*", "rev-vdW-DF2": [0.07, 0.92, 4.6, 6.1, 7.2], "r²SCAN+rVV10": [0.06, 0.99, 3.8, 5.5, 6.6], "optB88-vdW": [0.01, 0.9, 4.8, 6.3, 7.3], "RPBE": [0.04, 0.96, 4.2, 5.7, 6.9], "bonds_at_the_saddle": "C–H 1.80 Å", "log10_prefactor": 14.2}, {"step": "CCCHCC* → CHCC* + C2*", "rev-vdW-DF2": [-0.17, 1.14, 1.6, 3.6, 5.1], "r²SCAN+rVV10": [-0.28, 1.15, 1.6, 3.6, 5.1], "optB88-vdW": [-0.17, 1.2, 1.0, 3.1, 4.6], "RPBE": [-0.07, 1.33, -0.4, 2.0, 3.7], "bonds_at_the_saddle": "C–C 1.84 Å", "log10_prefactor": 13.7}, {"step": "CHCC* → C2* + CH*", "rev-vdW-DF2": [0.28, 1.37, -1.5, 1.0, 2.7], "r²SCAN+rVV10": [0.22, 1.41, -1.9, 0.6, 2.4], "optB88-vdW": [0.27, 1.41, -1.9, 0.6, 2.4], "RPBE": [0.32, 1.49, -2.7, -0.1, 1.8], "bonds_at_the_saddle": "C–C 2.10 Å", "log10_prefactor": 13.0}, {"step": "2 C2* → CCCC*", "rev-vdW-DF2": [0.38, 1.1, 0.8, 2.8, 4.2], "r²SCAN+rVV10": [0.47, 1.17, 0.0, 2.1, 3.6], "optB88-vdW": [0.29, 1.16, 0.1, 2.2, 3.7], "RPBE": [0.1, 1.15, 0.2, 2.3, 3.8], "bonds_at_the_saddle": "C–C 1.92 Å", "log10_prefactor": 12.4}, {"step": "CH* → C* + H*", "rev-vdW-DF2": [0.51, 1.23, 0.9, 3.0, 4.5], "r²SCAN+rVV10": [0.59, 1.33, -0.1, 2.2, 3.8], "optB88-vdW": [0.5, 1.21, 1.2, 3.2, 4.7], "RPBE": [0.7, 1.29, 0.3, 2.5, 4.1], "bonds_at_the_saddle": "C–H 1.84 Å", "log10_prefactor": 13.8}, {"step": "C* + O* → CO*", "rev-vdW-DF2": [0.41, 1.06, 1.9, 3.9, 5.2], "r²SCAN+rVV10": [0.43, 1.08, 1.7, 3.7, 5.0], "optB88-vdW": [0.49, 1.05, 2.0, 3.9, 5.3], "RPBE": [0.2, 0.97, 2.8, 4.6, 5.9], "bonds_at_the_saddle": "C–O 1.99 Å", "log10_prefactor": 13.2}, {"step": "CO* → CO(g)", "rev-vdW-DF2": [1.67, 1.67, -1.0, 1.9, 4.0], "r²SCAN+rVV10": [1.74, 1.74, -1.8, 1.3, 3.5], "optB88-vdW": [1.69, 1.69, -1.3, 1.8, 3.9], "RPBE": [1.16, 1.16, 4.4, 6.4, 7.8], "log10_prefactor": 16.6}, {"step": "2 H* → H2*", "times": "4", "rev-vdW-DF2": [0.55, 1.13, 2.1, 4.2, 5.7], "r²SCAN+rVV10": [0.62, 1.21, 1.3, 3.5, 5.1], "optB88-vdW": [0.6, 1.19, 1.5, 3.7, 5.2], "RPBE": [0.55, 1.19, 1.5, 3.7, 5.2], "bonds_at_the_saddle": "H–H 1.36 Å", "log10_prefactor": 14.1}, {"step": "H2* → H2(g)", "times": "4", "rev-vdW-DF2": [0.22, 0.22, 11.9, 12.1, 12.3], "r²SCAN+rVV10": [0.24, 0.24, 11.7, 11.9, 12.1], "optB88-vdW": [0.22, 0.22, 11.8, 12.1, 12.2], "RPBE": [0.05, 0.05, 13.0, 13.1, 13.1], "log10_prefactor": 14.0}]}, {"dose": "SiH2I2", "sum": "Sc(CH3C(O)CHC(CH2)O)(acac)* + SiH2I2(g) + CCCC* + O* → ScSi(s) + 9/2 C2H2(g) + 5 CO(g) + 3 H2(g) + 2 I(g)", "steps": [{"step": "Sc(CH3C(O)CHC(CH2)O)(acac)* → Sc(acac)* + CH3C(O)CHC(CH2)O*", "note": "Its top isn't a converged saddle, but is held where a learned potential's was.", "rev-vdW-DF2": [1.77, 2.2, -10.4, -6.4, -3.6], "r²SCAN+rVV10": [1.78, 2.45, -13.1, -8.6, -5.5], "optB88-vdW": [1.82, 2.2, -10.4, -6.4, -3.6], "RPBE": [1.51, 2.55, -14.2, -9.5, -6.2], "log10_prefactor": 12.9}, {"step": "Sc(acac)* → Sc(CH3C(O)CHC(CH2)O)* + H*", "rev-vdW-DF2": [0.2, 0.8, 5.5, 6.7, 7.6], "r²SCAN+rVV10": [0.3, 0.91, 4.3, 5.7, 6.8], "optB88-vdW": [0.1, 0.81, 5.4, 6.6, 7.5], "RPBE": [0.79, 0.98, 3.5, 5.1, 6.2], "bonds_at_the_saddle": "C–H 1.58 Å", "log10_prefactor": 13.8}, {"step": "Sc(CH3C(O)CHC(CH2)O)* → Sc* + CH3C(O)CHC(CH2)O*", "rev-vdW-DF2": [1.56, 1.9, -7.1, -3.5, -0.9], "r²SCAN+rVV10": [1.59, 1.96, -7.7, -4.0, -1.3], "optB88-vdW": [1.55, 1.86, -6.7, -3.1, -0.6], "RPBE": [1.14, 1.51, -2.9, 0.0, 2.0], "bonds_at_the_saddle": "Sc–O 4.19 Å", "log10_prefactor": 13.3}, {"step": "CH3C(O)CHC(CH2)O* → CH2C(O)CHC(CH2)O* + H*", "times": "2", "values": "as above"}, {"step": "CH2C(O)CHC(CH2)O* → CH2CCHC(CH2)O* + O*", "times": "2", "values": "as above"}, {"step": "CH2CCHC(CH2)O* → CH2C(O)CHCCH* + H*", "times": "2", "values": "as above"}, {"step": "CH2C(O)CHCCH* → CH2C(O)CHCC* + H*", "times": "2", "values": "as above"}, {"step": "CH2C(O)CHCC* → CH2CCHCC* + O*", "times": "2", "values": "as above"}, {"step": "CH2CCHCC* → CHCCHCC* + H*", "times": "2", "values": "as above"}, {"step": "CHCCHCC* → CCCHCC* + H*", "times": "2", "values": "as above"}, {"step": "CCCHCC* → CHCC* + C2*", "times": "2", "values": "as above"}, {"step": "SiH2I2(g) → SiH2I2*", "rev-vdW-DF2": [-3.23, 0.0, 4.7, 4.6, 4.6], "r²SCAN+rVV10": [-3.31, 0.0, 4.7, 4.6, 4.6], "optB88-vdW": [-3.42, 0.0, 4.7, 4.6, 4.6], "RPBE": [-2.25, 0.0, 4.7, 4.6, 4.6]}, {"step": "CCCC* → 2 C2*", "rev-vdW-DF2": [-0.38, 0.71, 5.3, 6.5, 7.3], "r²SCAN+rVV10": [-0.47, 0.7, 5.4, 6.6, 7.4], "optB88-vdW": [-0.29, 0.87, 3.6, 5.1, 6.2], "RPBE": [-0.1, 1.05, 1.7, 3.5, 4.8], "bonds_at_the_saddle": "C–C 1.92 Å", "log10_prefactor": 12.7}, {"step": "SiH2I2* → SiH2* + 2 I*, with no saddle by assumption", "note": "Many starts of SiH2I2* fell apart as they relaxed on the learned potential PET-MAD, so the simulation lets it split and rejoin with no saddle, beside any path that has one. DFT didn't test that.", "reaction_energy_eV": {"rev-vdW-DF2": -1.64, "r²SCAN+rVV10": -1.86, "optB88-vdW": -1.56, "RPBE": -1.69}}, {"step": "CHCC* → C2* + CH*", "times": "2", "values": "as above"}, {"step": "C2* → 2 C*", "times": "3/2", "rev-vdW-DF2": [1.3, 2.56, -14.0, -9.3, -6.0], "r²SCAN+rVV10": [1.4, 2.66, -15.1, -10.2, -6.8], "optB88-vdW": [1.31, 2.5, -13.4, -8.8, -5.6], "RPBE": [1.6, 2.55, -13.9, -9.2, -5.9], "bonds_at_the_saddle": "C–C 2.31 Å", "log10_prefactor": 13.2}, {"step": "SiH2* → SiH* + H*", "rev-vdW-DF2": [-0.46, 0.2, 11.2, 11.6, 11.8], "r²SCAN+rVV10": [-0.52, 0.22, 11.0, 11.4, 11.7], "optB88-vdW": [-0.5, 0.22, 11.1, 11.5, 11.7], "RPBE": [-0.5, 0.22, 11.0, 11.4, 11.7], "bonds_at_the_saddle": "Si–H 2.05 Å", "log10_prefactor": 13.3}, {"step": "SiH* → Si* + H*", "rev-vdW-DF2": [-0.17, 0.4, 9.0, 9.7, 10.2], "r²SCAN+rVV10": [-0.24, 0.42, 8.8, 9.5, 10.1], "optB88-vdW": [-0.21, 0.41, 8.9, 9.6, 10.1], "RPBE": [-0.25, 0.41, 8.9, 9.6, 10.2], "bonds_at_the_saddle": "Si–H 2.40 Å", "log10_prefactor": 13.2}, {"step": "CH* → C* + H*", "times": "2", "values": "as above"}, {"step": "C2* + H* → CHC*", "times": "9/2", "rev-vdW-DF2": [0.18, 1.01, 2.5, 4.3, 5.6], "r²SCAN+rVV10": [0.22, 1.09, 1.6, 3.6, 5.0], "optB88-vdW": [0.19, 1.08, 1.7, 3.7, 5.1], "RPBE": [0.1, 1.08, 1.7, 3.7, 5.1], "bonds_at_the_saddle": "C–H 1.62 Å", "log10_prefactor": 13.2}, {"step": "CHC* + H* → C2H2*", "times": "9/2", "rev-vdW-DF2": [-0.19, 0.78, 4.8, 6.2, 7.2], "r²SCAN+rVV10": [-0.16, 0.84, 4.1, 5.7, 6.8], "optB88-vdW": [-0.07, 0.82, 4.3, 5.8, 6.9], "RPBE": [-0.09, 0.85, 4.0, 5.5, 6.6], "bonds_at_the_saddle": "C–H 1.70 Å", "log10_prefactor": 13.0}, {"step": "C2H2* → C2H2(g)", "times": "9/2", "rev-vdW-DF2": [2.1, 2.1, -4.8, -1.0, 1.6], "r²SCAN+rVV10": [2.21, 2.21, -6.0, -2.0, 0.8], "optB88-vdW": [2.05, 2.05, -4.3, -0.6, 2.0], "RPBE": [1.4, 1.4, 2.6, 5.1, 6.9], "log10_prefactor": 17.4}, {"step": "C* + O* → CO*", "times": "5", "values": "as above"}, {"step": "CO* → CO(g)", "times": "5", "values": "as above"}, {"step": "2 H* → H2*", "times": "3", "values": "as above"}, {"step": "H2* → H2(g)", "times": "3", "values": "as above"}, {"step": "I* → I(g)", "times": "2", "rev-vdW-DF2": [3.85, 3.85, -26.8, -19.7, -14.7], "r²SCAN+rVV10": [3.99, 3.99, -28.3, -21.0, -15.8], "optB88-vdW": [3.9, 3.9, -27.3, -20.2, -15.1], "RPBE": [3.44, 3.44, -22.4, -16.1, -11.7], "log10_prefactor": 14.2}, {"step": "Sc* → Sc(s)", "reaction_energy_eV": {"rev-vdW-DF2": -1.38, "r²SCAN+rVV10": -1.45, "optB88-vdW": -1.35, "RPBE": -1.39}}, {"step": "Sc(s) + Si* → ScSi(s)", "reaction_energy_eV": {"rev-vdW-DF2": -1.31, "r²SCAN+rVV10": -1.31, "optB88-vdW": -1.24, "RPBE": -1.1}}]}]}, "competing_reactions": {"fastest_steps_of_each_reactant_and_ligand": {"Sc(acac)3*": [{"step": "Sc(acac)3* → Sc(CH3C(O)CHC(CH2)O)(acac)2* + H*", "values": "as above"}, {"step": "Sc(acac)3* → Sc(acac)2* + acac*", "rev-vdW-DF2": [-0.85, 0.88, 4.7, 6.4, 7.5], "r²SCAN+rVV10": [-0.88, 1.04, 3.1, 5.0, 6.4], "optB88-vdW": [-0.78, 0.9, 4.6, 6.2, 7.4], "RPBE": [-0.73, 0.71, 6.6, 7.9, 8.8], "bonds_at_the_saddle": "Sc–O 3.80 Å", "log10_prefactor": 14.1}, {"step": "Sc(acac)3* + H* → Sc(acac)2* + Hacac*", "rev-vdW-DF2": [-0.1, -14.8, -9.9, -6.4], "r²SCAN+rVV10": [-0.08, 2.81, -16.6, -11.3, -7.6], "optB88-vdW": [0.04, 2.78, -16.3, -11.1, -7.4], "RPBE": [0.09, 2.8, -16.5, -11.3, -7.6], "bonds_at_the_saddle": "Sc–O 4.11 Å, O–H 1.32 Å", "log10_prefactor": 13.4}, {"step": "Sc(acac)3* → Sc(acac)3(g)", "rev-vdW-DF2": [5.42, 5.42, -36.0, -25.8, -18.7], "r²SCAN+rVV10": [5.61, 5.61, -38.0, -27.4, -20.1], "optB88-vdW": [5.84, 5.84, -40.5, -29.5, -21.8], "RPBE": [2.2, 2.2, -1.7, 2.5, 5.4], "log10_prefactor": 21.8}], "SiH2I2*": [{"step": "SiH2I2* → SiH2I* + I*", "note": "Its lowest proposed path had no saddle. Any further barrier is the height of a pose on that path over the lowest one.", "rev-vdW-DF2": [-0.91, 0.0, 13.0, 13.1, 13.1], "r²SCAN+rVV10": [-1.01, 0.0, 13.0, 13.1, 13.1], "optB88-vdW": [-0.82, 0.0, 13.0, 13.1, 13.1], "RPBE": [-0.85, 0.0, 13.0, 13.1, 13.1], "log10_prefactor": 13.1}, {"step": "SiH2I2* → SiH2* + 2 I*, with no saddle by assumption", "values": "as above"}, {"step": "SiH2I2* → SiHI2* + H*", "rev-vdW-DF2": [0.28, 0.31, 10.4, 11.0, 11.3], "r²SCAN+rVV10": [0.33, 0.39, 9.7, 10.3, 10.7], "optB88-vdW": [0.34, 0.39, 9.7, 10.3, 10.7], "RPBE": [0.37, 0.48, 8.7, 9.5, 10.1], "bonds_at_the_saddle": "Si–H 2.31 Å", "log10_prefactor": 13.7}, {"step": "SiH2I2* → SiH2I2(g)", "rev-vdW-DF2": [3.23, 3.23, -17.4, -11.5, -7.4], "r²SCAN+rVV10": [3.31, 3.31, -18.2, -12.2, -8.0], "optB88-vdW": [3.42, 3.42, -19.5, -13.2, -8.9], "RPBE": [2.25, 2.25, -7.0, -2.9, -0.1], "log10_prefactor": 16.9}], "acac*": [{"step": "acac* → CH3C(O)CHC(CH2)O* + H*", "rev-vdW-DF2": [-0.48, 0.62, 7.4, 8.3, 9.0], "r²SCAN+rVV10": [-0.55, 0.7, 6.5, 7.6, 8.4], "optB88-vdW": [-0.56, 0.6, 7.6, 8.5, 9.1], "RPBE": [-0.55, 0.67, 6.8, 7.8, 8.6], "bonds_at_the_saddle": "C–H 1.61 Å", "log10_prefactor": 13.7}]}, "the_precursor_alone": {"about": "One dose and purge of the precursor on the clean face at 400 °C, in rev-vdW-DF2's simulation.", "gases_given_off_less_taken_up_per_nm2": {"H2(g)": 1.6, "Sc(acac)3(g)": -1.0}, "left_on_each_nm2": {"Sc(CH3C(O)CHC(CH2)O)(acac)*": 1.0, "CH2C(O)CHC(CH2)O*": 1.0}, "one_of_its_routes": "Sc(acac)3(g) → Sc(CH3C(O)CHC(CH2)O)(acac)* + CH2C(O)CHC(CH2)O* + 3/2 H2(g)", "steps": [{"step": "Sc(acac)3(g) → Sc(acac)3*", "values": "as above"}, {"step": "Sc(acac)3* → Sc(CH3C(O)CHC(CH2)O)(acac)2* + H*", "values": "as above"}, {"step": "Sc(CH3C(O)CHC(CH2)O)(acac)2* → Sc(acac)2* + CH3C(O)CHC(CH2)O*", "values": "as above"}, {"step": "Sc(acac)2* → Sc(CH3C(O)CHC(CH2)O)(acac)* + H*", "values": "as above"}, {"step": "CH3C(O)CHC(CH2)O* → CH2C(O)CHC(CH2)O* + H*", "values": "as above"}, {"step": "2 H* → H2*", "times": "3/2", "values": "as above"}, {"step": "H2* → H2(g)", "times": "3/2", "values": "as above"}]}, "by_thermodynamics": {"about": "Each reactant's most favourable overall reaction by itself or with the film, whatever its rate, among the calculated solids and this network's gases, by rev-vdW-DF2's free energy at 300 °C.", "Sc(acac)3": {"reaction": "27/2 ScSi(s) + Sc(acac)3(g) → 2 Sc2O3(s) + 21/2 ScH2(s) + 27/2 SiC(s) + 3/2 C(s)", "electronic energy, and free energy at 200, 300 and 400 °C with each gas at 1 bar, in eV": {"rev-vdW-DF2": [-24.9, -23.74, -23.03, -22.34], "r²SCAN+rVV10": [-27.72, -26.56, -25.86, -25.16], "optB88-vdW": [-27.28, -26.12, -25.41, -24.72], "RPBE": [-14.41, -13.25, -12.54, -11.85]}, "agreement": "The functionals agree on the sign at 300 °C, where they differ by up to 13.32 eV, or 61% of its mean size."}, "SiH2I2": {"reaction": "2/3 ScSi(s) + SiH2I2(g) → 2/3 ScI3(s) + 5/3 Si(s) + H2(g)", "electronic energy, and free energy at 200, 300 and 400 °C with each gas at 1 bar, in eV": {"rev-vdW-DF2": [-1.97, -1.68, -1.62, -1.57], "r²SCAN+rVV10": [-2.12, -1.83, -1.77, -1.72], "optB88-vdW": [-2.22, -1.92, -1.86, -1.81], "RPBE": [-0.98, -0.69, -0.63, -0.58]}, "agreement": "The functionals agree on the sign at 300 °C, where they differ by up to 1.23 eV, or 84% of its mean size."}}, "decomposition_in_the_gas": {"method": "Single points in Gaussian bases in our DFT code, on PBE0-D3(BJ) structures, for the single steps that a search with the learned potential OrbMol-v2 found likeliest. Saddles have transition-state theory's rates, and bonds that break without one a ceiling, from rejoining at every collision. The rates are for 10 Pa of the vapour in 100 Pa of N2, and are forward ones alone, so less is lost where the products rejoin. Surfaces, chains and routes of several steps aren't counted, and can be far faster. Against 5 measured rates of silanes' and aluminium alkyls' eliminations at high pressure, the rates were off by a mean factor of 18.1 in ωB97M-V, 19.8 in PBE0-D3(BJ) and 86.0 in r²SCAN-D4. As free-energy barriers, in ωB97M-V, 8 differences between them of over 0.2 eV (0.68 on average) were 29% off, and 100% had the right sign. So ωB97M-V missed our pass mark (tenfold, with differences under 50% off and 85% right in sign). No transition metal's rate was checked, nor the slowing at low pressure. These rates aren't in the simulation.", "Sc(acac)3": {"fastest_at_400_°C": "Sc(acac)3 → Sc(CH3C(O)CHC(CH2)O)(acac) + Hacac", "log10 of a ceiling on the calculated channels' forward rate per second at 200, 300 and 400 °C": {"ωB97M-V": [-12.7, -7.0, -3.0], "PBE0-D3(BJ)": [-10.7, -5.3, -1.6], "r²SCAN-D4": [-11.4, -6.0, -2.1], "ωB97M(2)": [-13.0, -7.3, -3.2]}}, "SiH2I2": {"fastest_at_400_°C": "SiH2I2 → SiHI + HI", "log10 of the calculated channels' forward rate per second at 200, 300 and 400 °C": {"ωB97M-V": [-13.2, -8.7, -5.7], "PBE0-D3(BJ)": [-14.2, -9.5, -6.2], "r²SCAN-D4": [-14.1, -9.3, -6.1], "ωB97M(2)": [-13.8, -9.3, -6.1], "CCSD(T)": [-13.5, -9.0, -5.8]}}}}, "simulated_growth": {"about": "Simulated every 25 °C. Growth is the metal's atoms a nm² in the last cycle, and counts from 0.15. It's unlimited, as in chemical vapour deposition, if it's over 30 or if a dose of the precursor by itself still deposits over a quarter as much after 200 to 1,900 s of it, on the shared steps, which lack any traps or routes that this cycle's add. That deposit may then still be changing, by tenfold or more. What one reactant deposits otherwise is named at about that share, and etching is a net loss of the metal. Such rates assume an endless supply of gas. Self-limited growth needn't be saturated, since the cycle may clear the residues that stop a reactant by itself. A window is where growth is self-limited, the metal's share of the deposit is within 9 at.% of the film's, the precursor doesn't go on depositing with its residues, and no foreign solid is named. One is named only if it's favoured at the end of every dose (in unlimited growth, of the precursor's), among the elements and the incomplete set of compounds, nearly all binary, that were calculated. The face also has to hold over one atom a nm² of each of its foreign elements, even if only in whole ligands, so a solid may be favoured within a window too. Of several, the one that gains most for each of its atoms is named, though another may be more stable. All four functionals put every checked deposition from a halide, a carbonyl or RuO4 too far uphill, by about half of its enthalpy's mean size, so a lack of growth, or etching, may be false even where they agree.", "doubt": "As the precursor lands, a ligand already lets go of much of its hold on the metal, so its binding includes that, and its first barriers aren't those of the whole molecule. Whether a search finds such a form is partly chance, and can make similar precursors' binding differ by over 2 eV. The precursor's carbon has no sink in the model's main runs, so any that stays shuts the face, and limits the growth by assumption. A lack of deposition by the precursor alone, or a window's upper end, is therefore no sign that it's stable. In the other limit, if its carbon can also become graphite with no barrier, which may be too easy, the precursor alone still stops up to 650 °C in rev-vdW-DF2. Other residues, or fragments that don't reach bare C, can still shut the face, so that is no sign of stability either. Near or below the simulated amounts of O*, DFT's layers rebuild the face or react, so their saturation is unsure, and a real face may go on reacting.", "rev-vdW-DF2": {"outcomes": {"50 °C": "no growth of ScSi, with solid Sc2O3 favoured", "75 to 500 °C": "no growth of ScSi, with solid SiC favoured", "525 to 550 °C": "self-limited growth, with solid SiC favoured"}, "°C": [100, 150, 200, 250, 300, 350, 400], "Sc in a cycle": [0, 0, 0, 0, 0, 0, 0], "Si in a cycle": [0, 0, 0, 0, 0, 0, 0], "Sc from the precursor alone, with no sink for its carbon": [0, 0, 0, 0, 0, 0, 0], "Sc from the precursor alone, if its residues can form solids, and its carbon graphite, with no barrier": [0, 0, 0, 0, 0, 0, 0], "still_changing_in_the_last_cycle": "475 to 500 °C", "C left in broken ligands by its first dose": [10, 10, 10, 10, 10, 10, 10], "at_400_°C_where_the_cycles_give_no_growth": {"left_on_each_nm2": {"Si*": 17}, "most_limiting_step": "2 H* → H2*, in the dose and purge of SiH2I2. Its barrier on the bare face is 1.13 eV. Made ten times faster both ways, it raises the growth a few cycles later from 0.00025 to 0.00053, the most of 1 tried that pile up no residue. Over the last 20 of 200 more cycles the mean growth is 0.00052 with that haste, and 0.00025 without."}}, "r²SCAN+rVV10": {"outcomes": {"50 °C": "no growth of ScSi, with solid SiO2 favoured", "75 to 650 °C": "no growth of ScSi, with solid SiC favoured"}, "°C": [100, 150, 200, 250, 300, 350, 400], "Sc in a cycle": [0, 0, 0, 0, 0, 0, 0], "Si in a cycle": [0, 0, 0, 0, 0, 0, 0], "Sc from the precursor alone, with no sink for its carbon": [0, 0, 0, 0, 0, 0, 0], "Sc from the precursor alone, if its residues can form solids, and its carbon graphite, with no barrier": [0, 0, 0, 0, 0, 0, 0], "still_changing_in_the_last_cycle": "525 °C", "C left in broken ligands by its first dose": [10, 10, 10, 10, 10, 10, 10], "at_400_°C_where_the_cycles_give_no_growth": {"left_on_each_nm2": {"Sc(CH3C(O)CHC(CH2)O)(acac)*": 1.0, "CH2C(O)CHC(CH2)O*": 0.61, "O*": 0.6}}}, "optB88-vdW": {"°C": [100, 150, 200, 250, 300, 350, 400], "Sc in a cycle": [0, 0, 0, 0, 0, 0, 0], "Si in a cycle": [0, 0, 0, 0, 0, 0, 0], "Sc from the precursor alone, with no sink for its carbon": [0, 0, 0, 0, 0, 0, 0], "Sc from the precursor alone, if its residues can form solids, and its carbon graphite, with no barrier": [0, 0, 0, 0, 0, 0, 0], "still_changing_in_the_last_cycle": "550 °C", "C left in broken ligands by its first dose": [10, 10, 10, 10, 10, 10, 10], "at_400_°C_where_the_cycles_give_no_growth": {"most_limiting_step": "2 H* → H2*, in the dose and purge of SiH2I2. Its barrier on the bare face is 1.19 eV. Made ten times faster both ways, it raises the growth a few cycles later from 0.00053 to 0.00089, the most of 1 tried that pile up no residue. Over the last 20 of 200 more cycles the mean growth is 0.00085 with that haste, and 0.00044 without."}}, "RPBE": {"°C": [100, 150, 200, 250, 300, 350, 400], "Sc in a cycle": [0, 0, 0, 0, 0, 0, 0], "Si in a cycle": [0, 0, 0, 0, 0, 0, 0], "Sc from the precursor alone, with no sink for its carbon": [0, 0, 0, 0, 0, 0, 0], "Sc from the precursor alone, if its residues can form solids, and its carbon graphite, with no barrier": [0, 0, 0, 0, 0, 0, 0], "still_changing_in_the_last_cycle": "550 to 575 °C", "C left in broken ligands by its first dose": [10, 10, 10, 10, 10, 9.9, 9.3], "at_400_°C_where_the_cycles_give_no_growth": {"most_limiting_step": "Sc(CH3C(O)CHC(CH2)O)(acac)* → Sc(acac)* + CH3C(O)CHC(CH2)O*, in the dose and purge of SiH2I2. Its barrier on the bare face is 2.55 eV. Made ten times faster both ways, it raises the growth a few cycles later from 1.7e-05 to 0.00016, the most of 1 tried that pile up no residue. Over the last 20 of 200 more cycles the mean growth is 0.00016 with that haste, and 1.7e-05 without."}}, "rev-vdW-DF2, if every adsorbate crowds every other": {"50 to 75 °C": "no growth of ScSi, with solid Sc2O3 favoured", "100 °C": "no growth of ScSi, with solid SiC favoured", "125 to 150 °C": "no growth of ScSi, with solid ScI3 favoured", "175 to 275 °C": "no growth of ScSi", "300 °C": "no growth of ScSi, with solid SiC favoured", "325 to 575 °C": "no growth of ScSi, with solid Sc2O3 favoured"}, "rev-vdW-DF2, if a metal atom can join or leave the film with one halogen, as at a kink": {"50 °C": "no growth of ScSi, with solid Sc2O3 favoured", "75 to 500 °C": "no growth of ScSi, with solid SiC favoured", "525 to 550 °C": "self-limited growth, with solid SiC favoured"}}, "one_simulated_cycle": {"about": "Only the largest amounts are given.", "doses": [{"dose": "Sc(acac)3", "gases_given_off_less_taken_up": {"CO(g)": 0.44}, "left_after_its_purge": {"Si*": 17, "CCCC*": 3.0, "O*": 2.2, "Sc(CH3C(O)CHC(CH2)O)(acac)*": 0.2, "C2*": 0.17}, "change_in_solids": {"ScSi(s)": 0.094}}, {"dose": "SiH2I2", "gases_given_off_less_taken_up": {"SiH2I2(g)": -1300, "H2(g)": 1300, "SiI2(g)": 1300, "C2H2(g)": 1.1, "CO(g)": 0.98, "I(g)": 0.28, "SiHI3(g)": 0.15}, "left_after_its_purge": {"Si*": 17, "CCCC*": 2.2, "O*": 1.8, "C2*": 0.85, "Sc(CH3C(O)CHC(CH2)O)(acac)*": 0.062}, "change_in_solids": {"ScSi(s)": 0.14}}]}, "simulated_window_up_to_400_°C": {"rev-vdW-DF2": "none", "r²SCAN+rVV10": "none", "optB88-vdW": "none", "RPBE": "none", "agreement": "No functional has one.", "rev-vdW-DF2, if every adsorbate crowds every other": "none", "rev-vdW-DF2, if a metal atom can join or leave the film with one halogen, as at a kink": "none"}}